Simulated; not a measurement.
{"formula": "Sn6TeSe5", "space_group": "C2/m", "property": "relaxed structure and formation energy", "method": {"name": "r²SCAN+rVV10", "program": "our DFT code", "known_error": "On compounds with a large volume per atom in our tests, it missed measured formation enthalpies by 0.06 eV per atom and volumes by 1.7% on average. Its competing phases and elements may have used any of our builds. Put on one zero, their energies agreed within 0.13 meV per atom in nine of ten, but about one magnetic run in fifty ended in another state."}, "notes": ["A learned potential took the relaxation's first steps, and DFT finished it. No distortion of lower symmetry was looked for, except any that an order of spins or orbitals brings, so the crystal may be unstable against one.", "The values with spin–orbit coupling rest on a further run, with no atom moved. All the others leave it out. In our tests on six compounds, our DFT code and VASP differed by 0.01 eV per atom on average in the coupling's effect on the formation energy.", "The hull is built from a list of measured and predicted phases of these elements, in the same method. Most of those were relaxed by a learned potential and then loosely by DFT, which in a few left the potential's cell as it was.", "A label such as Sn1 counts that element's sites, in the structure's order.", "The formation energy is relative to grey Sn, trigonal Te and trigonal Se.", "Our list of phases has no other structure of this formula, so none was compared.", "Its two gaps alone don't show whether spin–orbit coupling has inverted the bands."], "caution": "Some of these results are doubtful; see the notes after them.", "structure": {"cell": {"a": 7.384, "b": 12.852, "c": 7.402, "beta": 109.66}, "sites": [["Sn", "4i", 0.2566, 0, 0.7407], ["Sn", "8j", 0.2433, 0.328, 0.7463], ["Te", "2a", 0, 0, 0], ["Se", "2d", 0, 0.5, 0.5], ["Se", "4g", 0, 0.3306, 0], ["Se", "4h", 0, 0.1602, 0.5]], "relaxed_in": "r²SCAN+rVV10", "before_relaxation": {"source": "a calculated one from the Alexandria database", "space_group": "C2/m", "cell": {"a": 7.476, "b": 12.984, "c": 7.494, "beta": 109.57}, "sites": [["Sn", "4i", 0.2565, 0, 0.7411], ["Sn", "8j", 0.2431, 0.3281, 0.7466], ["Te", "2a", 0, 0, 0], ["Se", "2d", 0, 0.5, 0.5], ["Se", "4g", 0, 0.331, 0], ["Se", "4h", 0, 0.161, 0.5]]}}, "values": {"formation_energy_eV_per_atom": -0.402, "energy_above_hull_meV_per_atom": 44, "cohesive_energy_eV_per_atom": 3.47, "band_gap_eV": 0.0, "states_at_fermi_level_per_eV_per_atom": 0.002, "unenhanced_sommerfeld_coefficient_mJ_per_K2_per_mol_of_atoms": 0.005, "density_g_per_cm3": 6.2, "volume_Å3_per_atom": 27.56, "magnetic_order": "none", "formation_energy_with_spin_orbit_eV_per_atom": -0.392, "band_gap_with_spin_orbit_eV": 0.14, "dimensions_of_bonding": 3, "is_polar": false, "nearest_neighbours_Å": {"Sn–Se": 2.93, "Sn–Te": 3.1}, "neighbours": {"Sn1": "5 Se (1 at 2.93, 2 at 2.96 and 2 at 3.06 Å) and 1 Te at 3.12 Å [SnSe₅Te octahedron]", "Sn2": "5 Se (1 at 2.98, 2 at 3.00 and 2 at 3.04 Å) and 1 Te at 3.10 Å [SnSe₅Te octahedron]", "Te": "6 Sn (4 at 3.10 and 2 at 3.12 Å)", "Se1": "6 Sn (2 at 2.93 and 4 at 3.04 Å)", "Se2": "6 Sn (2 at 2.98, 2 at 3.00 and 2 at 3.06 Å)", "Se3": "6 Sn (2 at 2.96, 2 at 3.00 and 2 at 3.04 Å)"}, "lowest_mixture_of_other_formulas": [{"formula": "SnSe", "space_group": "Pnma", "share_of_atoms": 0.833, "formation_energy_eV_per_atom": -0.478, "structure_is_from": "the Materials Project"}, {"formula": "SnTe", "space_group": "Fm-3m", "share_of_atoms": 0.167, "formation_energy_eV_per_atom": -0.283, "structure_is_from": "the Materials Project"}], "energy_above_that_mixture_meV_per_atom": 44}, "notes_on_the_results": {"notes": ["The states at the Fermi level are averaged over about 0.1 eV. The mesh of k-points doesn't resolve so few, so they and the Sommerfeld coefficient are only rough.", "Through its 1 Te and 5 Se, each Sn shares edges with 12 Sn, and corners with 6 Sn (Sn–Se/Te–Sn 174 to 180°).", "The relaxed crystal is itself among the listed phases, one from Alexandria.", "No moments survive from a start with parallel spins.", "Any gap is under 0.05 eV, as the valence and conduction bands touch or nearly do.", "Its bands, in r²SCAN+rVV10, touch or overlap only slightly, and that functional can close a real gap."]}, "run_times": {"relaxation_and_ground_state": ["The learned potential PET-MAD, first guess at the structure, which DFT may not use (12 atoms): 13 s on 4 vCPUs (AMD EPYC).", "Our DFT code, r²SCAN+rVV10 single point, 3 runs (12 atoms): from 10 s (36 k-points, light settings) to 16 s (3×3×3 k-mesh, spin-polarised) on 4 vCPUs (AMD EPYC), summing to 38 s.", "Our DFT code, r²SCAN+rVV10 single point (12 atoms, 5×5×5 k-mesh): 10 s on 16 vCPUs (AMD EPYC).", "Our DFT code, r²SCAN+rVV10 relaxation (12 atoms, 4×4×4 k-mesh, 5 steps): 14 s on 16 vCPUs (AMD EPYC).", "Our DFT code, r²SCAN+rVV10 single point with band energies, 4 runs (12 atoms, 80 k-points): from 7 s (bands at 11 k-points) to 19 s (bands at 84 k-points) on 16 vCPUs (AMD EPYC), summing to 53 s.", "Our DFT code, r²SCAN+rVV10 single point with density of states (12 atoms, 4×4×4 k-mesh, 8×8×8 k-mesh for the density of states): 14 s on 16 vCPUs (AMD EPYC).", "Our DFT code, r²SCAN+rVV10+SOC single point with density of states (12 atoms, 4×4×4 k-mesh, 8×8×8 k-mesh for the density of states): 50 s on 16 vCPUs (AMD EPYC).", "Our DFT code, r²SCAN+rVV10+SOC single point with band energies, 2 runs (12 atoms, 4×4×4 k-mesh): 19 s (bands at 13 k-points) and 45 s (with a search for the band edges over many further k-points) on 16 vCPUs (AMD EPYC).", "Together these used 58 vCPU-minutes."]}}